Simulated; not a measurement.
{"formula": "Bi4Ge3O12", "space_group": "I-43d", "property": "the elastic constants, and the bulk, shear and Young's moduli", "method": {"name": "small strains, starting from the crystal as relaxed in r²SCAN", "program": "VASP 6.6.1", "run_in": "r²SCAN", "as_run": ["VASP strained the relaxed crystal, in r²SCAN."], "in_general": "The cell is strained slightly along each independent direction, its atoms are relaxed, and the elastic constants are read from the stresses, in the ground state's own method and magnetic order. The moduli are Hill's means for a dense polycrystal at 0 K. They say how a perfect crystal gives at first, and nothing of when it yields or breaks. Our DFT code, VASP or ABINIT gives the forces and stresses, and our own scripts fit the constants to them. Outside our DFT code they also relax the atoms, and they correct VASP's stress for its cutoff."}, "notes": ["VASP strained the relaxed crystal, in r²SCAN."], "structure": {"cell": {"a": 10.551}, "sites": [["Bi", "16c", 0.0863, 0.0863, 0.0863], ["Ge", "12a", 0.375, 0, 0.25], ["O", "48e", 0.0385, 0.1241, 0.68]], "relaxed_in": "r²SCAN", "starting_structure": "a measured one from the Crystallography Open Database"}, "values": {"bulk_modulus_in_GPa": 58, "shear_modulus_in_GPa": 46, "Young's_modulus_in_GPa": 109}, "notes_on_the_results": {"notes": ["Elastic constants in GPa (atoms relaxed under strains of about 1%): C₁₁ = 121, C₁₂ = 26.4, C₄₄ = 44.7.", "A polycrystal, by Hill's mean: bulk modulus 57.9 GPa, shear modulus 45.7 GPa, Young's modulus 109 GPa, Poisson's ratio 0.19."]}, "run_times": {"this_calculation": ["The learned potential PET-OMat, finite-difference Hessian to precondition DFT's relaxation, 3 runs (38 atoms): 11 to 15 s each on 4 vCPUs (AMD EPYC), summing to 41 s.", "VASP, r²SCAN relaxation in a fixed cell for the elastic constants, 3 runs (38 atoms, 32 k-points): from 15 min (2 steps) to 48 min (5 steps) on 16 vCPUs, summing to 1.8 h.", "Together these used 29 vCPU-hours."]}}